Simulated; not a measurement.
{"guest": "Cu", "face": "ScSi(010)", "about": "Cu in place of Sc, from the face inwards. That bears on whether it gathers at the face of a growing film of ScSi, or is buried in it. The face was cut from the crystal with a = 3.98, b = 9.87, c = 3.66 Å, with Sc outermost.", "method": "Plane-wave PAW DFT in VASP 6.6.1, with its usual datasets at 450 eV. rev-vdW-DF2 made the structures, from the proposals of the learned potential PET-MAD. RPBE, BEEF-vdW and r²SCAN+rVV10 are single points on those, with all lengths scaled to each one's own lattice. The face is an ideal one, in a small cell with no other defect, and energies are electronic unless they say otherwise. The slab is Sc24Si24, 12.5 Å thick with its lowest 16 atoms held, in a cell of 0.58 nm² by 26.1 Å. Its k-mesh is 3×3 for structures and 4×4 shifted for energies, which are extrapolated from a Gaussian smearing of 0.2 eV, and have a dipole correction. The slab's runs have no spin, and each state was tested for a magnet from one start in rev-vdW-DF2. Against rev-vdW-DF2's, lengths are +1.2% in RPBE, +0.1% in BEEF-vdW, +0.2% in r²SCAN+rVV10. The guest is counted from solid Cu, and the atom that it replaces from solid Sc, which needn't be in equilibrium with this compound.", "search": "One Sc atom was replaced in each of 3 of its planes. At each site, PET-MAD relaxed 32 starts up to 1.5 Å off the site, and DFT the lowest one or two that stayed within 2.4 Å of it and left the other atoms on theirs. Any structure in which whole planes of the film had slid was set aside, even if lower, since these values are for the unfaulted film. The guest may be lower between the atoms, on top of the face, or where a neighbour has filled the site, none of which is sought here, and nor is any barrier.", "known_errors": ["Our check against measurements, mostly quoted ones, had only lone atoms in pure metals, with no halogen and only two on a lattice site. It added the interstitials' zero-point energies. For the deepest H's energy against the enthalpy of solution in the bulk, in 14 cases (H), rev-vdW-DF2 was off by a mean 0.11 eV (24% of their mean size), and by 21% in the changes between them, which met our mark. The first figure is 42% in RPBE, 52% in BEEF-vdW and 23% in r²SCAN+rVV10. For the face's state against the deepest, beside the enthalpy of segregation, in 15 cases (C, S, Si and H), rev-vdW-DF2 was off by a mean 0.29 eV (23% of their mean size), and by 56% in the changes between them, which missed our mark. The first figure is 25% in RPBE, 25% in BEEF-vdW and 30% in r²SCAN+rVV10. Those on a lattice site were off by 0.70 eV (50%) and 0.75 eV (79%), against measurements that we had marked beforehand as weak.", "In random samples, the differences between a case's states and tops moved by a mean 0.01 eV (1% of their mean size) and at most 0.10 eV, in 174 cases, with two more k-points each way in rev-vdW-DF2. Lone atoms' formation energies then moved by a mean 0.01 eV (1% of their mean size) and at most 0.14 eV, in 171 cases. The Bader charges' grid wasn't tested.", "Our DFT code, a second code with its own datasets, differed on the energies between states and tops by a mean 0.02 eV (1% of their mean size) and at most 0.14 eV, in 122 cases, and in r²SCAN+rVV10 by a mean 0.02 eV (1% of their mean size) and at most 0.15 eV, in 122 cases. It didn't repeat the formation energies.", "On lattice sites, a larger slab moved those differences in rev-vdW-DF2 by a mean 0.11 eV (13% of their mean size) and at most 0.53 eV, in 18 cases, and the formation energies by a mean 0.09 eV (5% of their mean size) and at most 0.59 eV, in 20 cases.", "Between the atoms, a larger slab moved those differences in rev-vdW-DF2 by a mean 0.08 eV (4% of their mean size) and at most 0.37 eV, in 9 cases, and the formation energies by a mean 0.05 eV (4% of their mean size) and at most 0.20 eV, in 9 cases.", "With three times the starts, on the same potential, 1 of 119 states and 1 of 15 tops were new or over 0.05 eV lower."], "sites": [{"site_under_the_outermost_atoms_Å": 0.0, "the_guest_lies": "in the site", "formation_energy_eV": {"rev-vdW-DF2": 1.83, "RPBE": 1.67, "BEEF-vdW": 1.75, "r²SCAN+rVV10": 2.02, "range": "0.35 eV, 19% of their mean size", "signs": "agree"}, "energy_over_that_at_4.8_Å_eV": {"rev-vdW-DF2": -0.84, "RPBE": -0.82, "BEEF-vdW": -0.84, "r²SCAN+rVV10": -0.86, "range": "0.04 eV, 5% of their mean size", "signs": "agree"}, "in_rev-vdW-DF2": {"move_off_the_site_Å": 0.54, "height_over_the_clean_face's_outermost_atoms_Å": -0.54, "nearest_neighbours_Å": {"Si": [2.51, 2.51, 2.64, 2.64, 2.7, 2.7], "Sc": [2.79, 2.84]}, "bader_charge_e": -0.11, "largest_move_of_a_film_atom_Å": 0.04, "it_and_its_neighbours_Å": "Cu 0.00 0.00 -0.54; Si 1.98 0.05 -2.08; Si -1.98 0.05 -2.08; Si 1.96 -1.76 -0.40; Si -1.96 -1.76 -0.39; Si 1.95 1.86 -0.40; Si -1.95 1.86 -0.40; Sc 0.00 -1.81 -2.66; Sc 0.00 1.90 -2.64"}}, {"site_under_the_outermost_atoms_Å": 2.6, "the_guest_lies": "in the site", "formation_energy_eV": {"rev-vdW-DF2": 2.66, "RPBE": 2.46, "BEEF-vdW": 2.57, "r²SCAN+rVV10": 2.85, "range": "0.39 eV, 15% of their mean size", "signs": "agree"}, "energy_over_that_at_4.8_Å_eV": {"rev-vdW-DF2": -0.01, "RPBE": -0.03, "BEEF-vdW": -0.02, "r²SCAN+rVV10": -0.03, "range": "0.02 eV, of values near zero", "signs": "too near zero to tell"}, "in_rev-vdW-DF2": {"move_off_the_site_Å": 0.72, "height_over_the_clean_face's_outermost_atoms_Å": -3.05, "nearest_neighbours_Å": {"Si": [2.43, 2.47, 2.47], "Sc": [2.91, 2.91]}, "bader_charge_e": -0.19, "largest_move_of_a_film_atom_Å": 0.13, "it_and_its_neighbours_Å": "Cu 0.00 0.00 -3.05; Si -0.59 0.00 -5.41; Si 1.34 1.83 -2.08; Si 1.34 -1.83 -2.08; Sc 1.40 -1.83 -4.83; Sc 1.40 1.83 -4.83"}}, {"site_under_the_outermost_atoms_Å": 4.8, "the_guest_lies": "beside or over the vacancy, rather than in it", "formation_energy_eV": {"rev-vdW-DF2": 2.67, "RPBE": 2.48, "BEEF-vdW": 2.59, "r²SCAN+rVV10": 2.88, "range": "0.40 eV, 15% of their mean size", "signs": "agree"}, "in_rev-vdW-DF2": {"move_off_the_site_Å": 0.82, "height_over_the_clean_face's_outermost_atoms_Å": -4.43, "nearest_neighbours_Å": {"Si": [2.42, 2.45, 2.45], "Sc": [2.94, 2.94]}, "bader_charge_e": -0.23, "largest_move_of_a_film_atom_Å": 0.11, "it_and_its_neighbours_Å": "Cu 0.00 0.00 -4.43; Si 0.00 0.62 -2.10; Si -1.97 -1.10 -5.40; Si 1.97 -1.10 -5.40; Sc -1.99 -1.20 -2.65; Sc 1.99 -1.20 -2.65"}}], "doubts": ["Some of these results are doubtful; see the notes after them."], "notes_on_the_results": {"doubts": ["The state at 4.8 Å may be a magnet, as its test with spin gave no usable energy."]}, "run_times": ["rev-vdW-DF2 single points on a crystal at several volumes in VASP, 3 runs (1 to 4 atoms): 406 to 665 s each on 16 vCPUs (AMD EPYC).", "RPBE single points on a crystal at several volumes in VASP, 3 runs (1 to 4 atoms): 24 to 237 s each on 16 vCPUs (AMD EPYC).", "BEEF-vdW single points on a crystal at several volumes in VASP, 3 runs (1 to 4 atoms): 333 to 801 s each on 16 vCPUs (AMD EPYC, Intel Xeon).", "r²SCAN+rVV10 single points on a crystal at several volumes in VASP, 3 runs (1 to 4 atoms): 81 to 716 s each on 16 vCPUs (AMD EPYC, Intel Xeon).", "a search with the learned potential PET-MAD, 4 runs (48 atoms): 28 to 42 s each on 16 vCPUs (AMD EPYC, Intel Xeon).", "rev-vdW-DF2 relaxation of a slab in VASP, with the learned potential PET-MAD choosing the steps, 7 runs (48 atoms): 479 to 734 s each on 16 vCPUs (AMD EPYC, Intel Xeon).", "rev-vdW-DF2 single point on a slab in VASP, with Bader's charges by critic2, 6 runs (48 atoms): 404 to 580 s each on 16 vCPUs (AMD EPYC, Intel Xeon).", "RPBE, BEEF-vdW and r²SCAN+rVV10 single points on a slab in VASP, 4 runs (48 atoms): 854 to 1,752 s each on 16 vCPUs (AMD EPYC).", "rev-vdW-DF2 test for spin in VASP, 4 runs (48 atoms): 1,075 to 6,693 s each on 16 vCPUs (AMD EPYC, Intel Xeon)."]}